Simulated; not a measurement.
{"formula": "Na2MgPo2", "space_group": "Ibam", "property": "electric field gradients and quadrupole couplings", "method": {"name": "r²SCAN+rVV10", "program": "dft", "known_error": "In our tests on 74 crystals, 83 quadrupole couplings of various elements lay typically 10% from the measured ones, and within 25% four times in five, though small ones can be far off."}, "notes": ["The gradients are for atoms at rest. Vzz is the tensor's principal value of largest size. A coupling is the size of eQVzz/h, for the isotope's tabulated quadrupole moment Q (Stone, IAEA, INDC(NDS)-0833, 2021).", "Spin–orbit coupling is left out, which can move the gradients at and beside Po. In our tests it moved some heavy elements' by next to nothing, and Bi's in Bi₂Se₃ by over half.", "We haven't compared a gradient at Po with measurement, so the known error doesn't cover it.", "The remaining notes are on the crystal's structure and ground state.", "Nearly all the compounds of Po from which the hull is built are copies of like elements' compounds, so a missing competing phase is likelier than usual.", "Without spin–orbit coupling, the gap in r²SCAN+rVV10 of a compound of Pb, Bi or Po can be far wider than the real one, as it is in PbTe and Bi₂Te₃.", "With spin–orbit coupling a gap in r²SCAN+rVV10 is usually too narrow, so it needn't be nearer the real one than the gap without."], "caution": "Some of these results are doubtful; see the notes after them.", "structure": {"cell": {"a": 7.615, "b": 12.732, "c": 6.727}, "sites": [["Na", "8j", 0.1488, 0.3696, 0], ["Mg", "4a", 0, 0, 0.25], ["Po", "8j", 0.2273, 0.1231, 0]], "relaxed_in": "r²SCAN+rVV10", "starting_structure": "a guess, made by putting other elements into another crystal's structure, with its cell estimated from like compounds, by learned potentials and a fit to DFT's volumes"}, "values": {"sites": {"Na": {"Vzz_1e21_V_per_m2": -0.55, "asymmetry": 0.25, "Vzz_axis": "along b (towards a neighbouring Po)", "isotope": "23Na", "quadrupole_coupling_size_MHz": 1.38, "highest_NQR_line_MHz": 0.699}, "Mg": {"Vzz_1e21_V_per_m2": 0.39, "asymmetry": 0.4, "isotope": "25Mg", "quadrupole_coupling_size_MHz": 1.86, "highest_NQR_line_MHz": 0.542}, "Po": {"Vzz_1e21_V_per_m2": 22.8, "asymmetry": 0.99}}}, "ground_state": {"method": "r²SCAN+rVV10", "program": "dft", "energy_above_hull_meV_per_atom": 0, "magnetic_order": "none"}, "notes_on_the_results": {"notes": ["Where the asymmetry is near 1, Vzz's sign and axis say little."]}, "run_times": {"this_property": ["r²SCAN+rVV10 single point with electric field gradients (10 atoms, 135 k-points): 41 s on 4 vCPUs (Intel Xeon)."]}}